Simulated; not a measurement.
{"formula": "FeTe", "space_group": "P4/nmm", "property": "relaxed structure and ground state", "method": {"name": "BLYP", "program": "dft", "in_general": "The crystal is relaxed with density functional theory in a plane-wave PAW code, using BLYP, a GGA functional, with spin. DFT starts from a learned potential's guess (PET-MAD or PET-OMat) where that lies near the starting structure, and from the starting structure too where the guess goes far. A few collinear magnetic orders are tried wherever a moment survives, and the relaxation keeps the starting symmetry unless such an order lowers it. All this is at 0 K, for perfectly ordered crystals, without zero-point energy, spin–orbit coupling, a Hubbard U or long-range dispersion forces.", "caveats": ["The ground state's runs didn't search the filling of the open d or f shell, so a state of lower energy, perhaps with a gap, may have been missed.", "Real crystals have extra Fe between the layers, as in Fe₁.₀₅Te. It is left out here."]}, "caution": "Some of these results are doubtful; see the notes after them.", "structure": {"origin_choice": 2, "cell": {"a": 4.03, "c": 14.272}, "sites": [["Fe", "2a", 0.75, 0.25, 0], ["Te", "2c", 0.25, 0.25, 0.1168]], "relaxed_in": "BLYP", "starting_structure": "a calculated one from the Materials Project", "before_relaxation": {"space_group": "P4/nmm", "origin_choice": 2, "cell": {"a": 3.656, "c": 6.515}, "sites": [["Fe", "2a", 0.75, 0.25, 0], ["Te", "2c", 0.25, 0.25, 0.2797]]}}, "values": {"volume_Å3_per_atom": 57.95, "density_g_per_cm3": 2.63, "formation_energy_eV_per_atom": -0.107, "band_gap_eV": 0.0, "magnetic_order": "antiferromagnetic", "net_spin_moment_μB_per_formula_unit": 0.0, "largest_atomic_spin_moment_μB": 2.49}, "notes_on_the_results": {"notes": ["Relaxed FeTe: space group P4/nmm, 4 atoms in the primitive cell, 57.95 Å³ per atom, 2.63 g/cm³", "Neighbours: Fe has 4 Te at 2.62 Å and 4 Fe at 2.85 Å [FeTe₄ tetrahedron, angles 101 to 114°]. Te has 4 Fe at 2.62 Å.", "The strongest bonds, judged by their lengths, form layers.", "DFT ends in this structure from a learned potential's guess, which lay near the starting structure.", "Formation energy: −0.107 eV per atom, from ferromagnetic bcc Fe (space group Im-3m) and trigonal Te (space group P3_121).", "Magnetism: antiferromagnetic, with no net moment. Spins are opposed in 3/4 of the Fe–Fe pairs at 2.85 Å and in half at 4.03 Å. The moments within atomic spheres, whose radii are about 0.4 of each atom's shortest bond and so grow with it, are Fe ±2.49 μB.", "This is the lowest state found from 29 collinear starts. On one structure close to the final one, rougher runs with fewer k-points give the states these energies in meV per Fe, by the share of Fe–Fe pairs that are opposed: this order (3/4 at 2.85 Å and all at 14.27 Å), −240; half at 2.85 Å and all at 14.27 Å, −238; half at 2.85 Å and none at 14.27 Å, −180; all at 2.85 Å and none at 14.27 Å, −177; parallel, 0. With each relaxed and with the full k-points, this state lies 105 meV per Fe below parallel spins. The list leaves out further states, from 0.0 up.", "This order strains the crystal by up to 1.5% and shifts atoms by up to 0.05 Å, which is averaged out in the structure above.", "Band gap (BLYP): none, or under 0.05 eV, as the valence and conduction bands touch or nearly do. The density of states at the Fermi level, averaged over about 0.1 eV, is 0.18 per eV per atom."], "on_the_method": {"caveats": ["Its layers, chains or molecules are all but unbound in this functional, so its volume probably depends on where the relaxation stopped."]}}, "run_times": {"this_calculation": ["BLYP single point, 36 runs: from 3 s (4 atoms, 100 k-points, spin-polarised) to 26 s (16 atoms, 64 k-points, spin-polarised, light settings) on 4 vCPUs (AMD EPYC), summing to 5.2 min.", "BLYP single point, 3 runs (16 atoms, spin-polarised, light settings): from 6 s (50 k-points) to 18 s (64 k-points) on 16 vCPUs, summing to 37 s.", "BLYP relaxation, unconverged (4 atoms, 432 k-points, spin-polarised, 30 steps): 73 s on 4 vCPUs (AMD EPYC).", "BLYP relaxation, 4 runs (4 atoms, cell with vacuum): from 15 s (196 k-points, spin-polarised, 5 steps) to 27 s (243 k-points, spin-polarised, 9 steps) on 4 vCPUs (AMD EPYC), summing to 83 s.", "BLYP relaxation, 16 runs (spin-polarised): from 10 s (16 atoms, 40 k-points, 2 steps) to 1.8 min (16 atoms, 60 k-points, 18 steps) on 16 vCPUs, summing to 9.6 min.", "BLYP single point with band energies, 3 runs (16 atoms, 40 k-points, spin-polarised): from 14 s (bands at 10 k-points) to 26 s (bands at 44 k-points) on 16 vCPUs (AMD EPYC), summing to 55 s.", "Together these used 3.5 vCPU-hours."]}}